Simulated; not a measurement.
{"formula": "Cu3Cr2O8", "space_group": "P-1", "property": "relaxed structure and formation energy", "method": {"name": "r²SCAN+U (U = 1 eV on Cr)", "program": "dft", "known_error": "On oxides and halides with a U in our tests, it missed measured formation enthalpies by 0.03 eV per atom and volumes by 1% on average. Its competing phases and elements may have used one too. Put on one zero, their energies agreed within 0.13 meV per atom in nine of ten, but about one magnetic run in fifty ended in another state."}, "notes": ["The hull is built from a list of measured and predicted phases of these elements, in the same method. Most of those were relaxed by a learned potential and then loosely by DFT, which in a few left the potential's cell as it was.", "The energies of the metals with a U, and of O₂, F₂ and Cl₂, each have a shift that is fitted to measured formation enthalpies.", "A label such as Cu1 counts that element's sites, in the structure's order.", "The formation energy is relative to fcc Cu, Cr's fitted energy and O₂'s fitted energy.", "r²SCAN binds monovalent Cu in oxides too weakly against divalent Cu and the metal, by about 0.1 eV for each Cu atom in our test against measurement. So it makes Cu₂O unstable against CuO and Cu, though the real one is stable.", "r²SCAN+U can choose the wrong magnetic order, or give one to a crystal that really has none."], "caution": "Some of these results are doubtful; see the notes after them.", "values": {"formation_energy_eV_per_atom": -1.318, "energy_above_hull_meV_per_atom": 50, "band_gap_eV": 0.0, "states_at_fermi_level_per_eV_per_atom": 0.21, "unenhanced_sommerfeld_coefficient_mJ_per_K2_per_mol_of_atoms": 0.49, "density_g_per_cm3": 4.6, "volume_Å3_per_atom": 11.74, "magnetic_order": "ferrimagnetic", "kind_of_order_is_decided_in_this_method": true, "net_moment_μB_per_formula_unit": 1.0, "dimensions_of_bonding": 3, "is_polar": false, "nearest_neighbours_Å": {"Cr–O": 1.63, "Cu–O": 1.92}, "neighbours": {"Cu1": "4 O (2 at 1.93 and 2 at 1.98 Å) [CuO₄ square]", "Cu2": "5 O at 1.92 to 2.13 Å", "Cr": "4 O at 1.63 to 1.72 Å [CrO₄ tetrahedron, angles 106 to 113°]", "O1": "1 Cr at 1.63 Å and 1 Cu at 1.98 Å (Cr–O–Cu 121°)", "O2, O3 and O4": "1 Cr at 1.70 to 1.72 Å and 2 Cu at 1.92 to 2.13 Å"}, "shortest_distances_of_other_pairs_Å": {"Cu–Cu": 3.0, "Cu–Cr": 3.11, "Cr–Cr": 3.7}, "lowest_mixture_of_other_formulas": [{"formula": "CuCrO4", "space_group": "Cmcm", "share_of_atoms": 0.462, "formation_energy_eV_per_atom": -1.363, "structure_is_from": "the Materials Project"}, {"formula": "CuO", "space_group": "C2/c", "share_of_atoms": 0.308, "formation_energy_eV_per_atom": -0.845, "structure_is_from": "the Materials Project"}, {"formula": "CrO2", "space_group": "P4_2/mnm", "share_of_atoms": 0.231, "formation_energy_eV_per_atom": -2.077, "structure_is_from": "the Materials Project"}], "energy_above_that_mixture_meV_per_atom": 50}, "structure": {"cell": {"a": 5.093, "b": 5.301, "c": 6.458, "alpha": 71.2, "beta": 89.19, "gamma": 68.57}, "sites": [["Cu", "1a", 0, 0, 0], ["Cu", "2i", 0.2859, 0.2256, 0.3113], ["Cr", "2i", 0.36, 0.3579, 0.7811], ["O", "2i", 0.1254, 0.6857, 0.67], ["O", "2i", 0.2374, 0.2052, 0.0198], ["O", "2i", 0.3144, 0.637, 0.1722], ["O", "2i", 0.3779, 0.1565, 0.6176]], "relaxed_in": "r²SCAN+U (U = 1 eV on Cr)", "before_relaxation": {"source": "a calculated one from the Open Quantum Materials Database", "space_group": "P-1", "cell": {"a": 5.023, "b": 5.306, "c": 6.418, "alpha": 69.73, "beta": 86.55, "gamma": 68.99}, "sites": [["Cu", "1a", 0, 0, 0], ["Cu", "2i", 0.2766, 0.211, 0.3247], ["Cr", "2i", 0.3655, 0.3568, 0.7776], ["O", "2i", 0.1365, 0.6906, 0.6536], ["O", "2i", 0.229, 0.2123, 0.0283], ["O", "2i", 0.2986, 0.6445, 0.1872], ["O", "2i", 0.3621, 0.1334, 0.6313]]}}, "notes_on_the_results": {"notes": ["DFT reaches this structure both by itself and after a learned potential has taken the relaxation's first steps. No distortion of lower symmetry was looked for, except any that an order of spins or orbitals brings, so the crystal may be unstable against one.", "The states at the Fermi level are averaged over about 0.1 eV. Its bands overlap so little that this average may be what gives it most of them, so they and the Sommerfeld coefficient are only rough.", "Through its 4 O, Cu1 shares corners with 4 Cu (Cu–O–Cu 114 to 126°) and 4 Cr. Through its 5 O, Cu2 shares an edge with 1 Cu, and corners with 2 Cu (Cu–O–Cu 114 to 126°) and 5 Cr. Through its 4 O, Cr shares corners with 7 Cu.", "Another structure of this formula, one built by analogy with a form of Cu₃V₂O₈, in space group P2_1/c, lies 7 meV per atom below the crystal. That structure has a formation energy of −1.325 eV per atom and 11.2 Å³ per atom, and is listed with 26 atoms in its primitive cell. On its own mesh of k-points, that structure's gap is zero in r²SCAN+U (a full calculation may find another magnetic order, and a gap that differs by about 1 eV).", "Occupations of the d shells' natural orbitals, out of 1 for each spin, with U = 1 eV on Cr: Cr, majority 0.81, 0.47, 0.44, 0.42, 0.39 and minority 0.39, 0.38, 0.37, 0.36, 0.29.", "The electrons with a U may settle in several states, and this is the lowest that a search found in this cell.", "It has no gap, as the valence and conduction bands overlap, by at least 0.20 eV.", "The crystal comes out as a metal with its U, which suits insulators: a U favours moments, and an order of charges or orbitals that would open a gap can be missed."]}, "run_times": {"relaxation_and_ground_state": ["The learned potential PET-OMat, first guess at the structure, which DFT may not use (13 atoms): 12 s on 4 vCPUs (AMD EPYC).", "r²SCAN+U single point, 2 runs (13 atoms, 75 k-points, spin-polarised): 71 s to 4.8 min each on 4 vCPUs (AMD EPYC).", "r²SCAN+U single point, 30 runs (spin-polarised, light settings): from 48 s (13 atoms, 210 k-points) to 10 min (26 atoms, 108 k-points) on 16 vCPUs (AMD EPYC), summing to 91 min.", "r²SCAN+U search for the lowest filling of the orbitals, 4 runs (13 atoms, 18 k-points, spin-polarised, light settings): 17 s to 3.1 min each on 4 vCPUs (AMD EPYC), summing to 4.3 min.", "r²SCAN+U single point, 6 runs (13 atoms, spin-polarised): from 13 s (48 k-points, light settings) to 24 s (75 k-points) on 4 vCPUs (AMD EPYC), summing to 1.9 min.", "r²SCAN+U single point, 75 runs: from 7 s (13 atoms, 192 k-points, light settings) to 68 s (26 atoms, 324 k-points, spin-polarised) on 16 vCPUs (AMD EPYC), summing to 30 min.", "r²SCAN+U relaxation, 10 runs: from 28 s (13 atoms, 280 k-points, 6 steps) to 2.6 min (26 atoms, 144 k-points, spin-polarised, 11 steps) on 16 vCPUs (AMD EPYC), summing to 12 min.", "r²SCAN+U single point with band energies, 6 runs (13 atoms, 576 k-points, spin-polarised): from 35 s (bands at 52 k-points) to 67 s (bands at 371 k-points) on 16 vCPUs (AMD EPYC), summing to 4.4 min.", "Together these used 37 vCPU-hours."]}}